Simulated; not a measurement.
{"material": "amorphous Ga₀.₆Ba₀.₄O₁.₃ on GaN", "family": "amorphous insulators on GaN and silicon carbide", "design": {"channel": "GaN", "host": "Ga", "guest": "Ba", "share": 0.4, "nitrogen": 0}, "what": "one cell of amorphous Ga₀.₆Ba₀.₄O₁.₃", "formula": "Ba19Ga28O61", "method": "Quenched from the melt with the learned potential PET-MAD, which also gave the vibrations, and relaxed with its cell in r²SCAN (our DFT code). The gap with vibrations is from one snapshot, so its difference from the gap at rest is noisy. A gap is at Γ. It passes over one filled level for every 20 anions, and up to as many empty ones that are spread over fewer than ten atoms. The optical permittivity is from r²SCAN in VASP.", "check_against_measurements": {"summary": "Barriers for holes were compared with 18 photoemission values from three groups, mostly of simple oxides on GaN. A change of insulator within one group's values was 0.63 eV off, against 1.03 eV for predicting no change, but among the metal oxides alone it was hardly better than predicting no change. Barriers for electrons failed the same check (1.6 eV off, no better than no change), and oxynitrides, the interface's own dipole and the other properties are unchecked.", "properties": {"barrier for holes": {"bar": "missed, with an error in a change of 0.63 eV, where 0.5 was allowed and predicting no change gives 1.03", "least_change_taken_as_resolved": "0.65 eV"}}, "failed": {"barrier for electrons": "an error in a change of 1.63 eV, against a bar of 0.50 and 1.60 for predicting no change"}}, "known_limit": "Against 12 measured cases on GaN and SiC, ten of this method's conduction edges were within about 0.8 eV, as often high as low. MgO's was about 3 eV too low, and that of an oxide of Al and Ti 1.5 eV too high. So a change in the barrier for electrons between insulators was no better than predicting none.", "caveats": ["By our own rule, a cell is partly crystallised if its cations' strongest Bragg peak is over half a perfect crystal's. Glassy ones have 0.15 to 0.4 of it, and some lie between.", "The hybrid's gaps of these glasses can miss those of real films by about 2 eV either way. Silica's is 9.9 eV against a measured 8.9 (Afanas'ev and Stesmans, 2000), and MgO's barriers on GaN are 2.3 eV for holes and 0.1 for electrons, against a measured 1.2 and 2.8 (Supardan and colleagues, 2019)."], "quench_ps": 13.8, "partly_crystallised": false, "density_g_cm3": 4.763, "optical_permittivity_zz": 3.099, "gap_ev": {"r2scan": 3.13, "hse06": 4.143, "dielectric_dependent_pbe0": 5.54, "dielectric_dependent_pbe0_with_vibrations": 5.333}, "cations": {"Ba": {"anions_around": 5.895, "median_bond_angstrom": 2.732}, "Ga": {"anions_around": 4.107, "median_bond_angstrom": 1.858}}, "largest_force_left_ev_angstrom": 0.032, "structure_from_learned_potential": {"lattice_angstrom": [[12.454, 0.0, 0.0], [0.0, 12.454, 0.0], [0.0, 0.0, 12.454]], "sites_fractional": [["Ga", 0.8048, 0.068, 0.3923], ["O", 0.0624, 0.3821, 0.6802], ["O", 0.7849, 0.942, 0.8867], ["Ga", 0.0233, 0.8256, 0.6758], ["Ba", 0.3045, 0.2931, 0.0086], ["Ga", 0.1888, 0.0961, 0.761], ["O", 0.4263, 0.64, 0.5682], ["Ga", 0.6211, 0.4547, 0.4331], ["Ba", 0.2862, 0.9064, 0.5475], ["O", 0.5862, 0.8614, 0.2442], ["Ba", 0.5226, 0.7972, 0.6996], ["O", 0.6119, 0.2665, 0.9857], ["Ga", 0.9238, 0.3828, 0.7441], ["Ba", 0.6209, 0.0897, 0.8799], ["Ba", 0.2014, 0.5898, 0.6688], ["Ba", 0.5948, 0.774, 0.0492], ["Ga", 0.1293, 0.3536, 0.8089], ["Ga", 0.049, 0.6277, 0.2551], ["Ba", 0.0378, 0.2623, 0.2697], ["O", 0.7364, 0.7973, 0.482], ["O", 0.5705, 0.4094, 0.1845], ["O", 0.8758, 0.8633, 0.6628], ["O", 0.7929, 0.7956, 0.0796], ["Ga", 0.3791, 0.9684, 0.8658], ["O", 0.3241, 0.4282, 0.5767], ["O", 0.6542, 0.1793, 0.2161], ["Ba", 0.9372, 0.921, 0.0124], ["O", 0.1703, 0.7107, 0.2305], ["O", 0.4925, 0.8862, 0.5146], ["O", 0.5869, 0.0153, 0.0819], ["O", 0.7776, 0.9926, 0.2699], ["O", 0.4558, 0.1254, 0.5252], ["O", 0.4345, 0.841, 0.9095], ["O", 0.51, 0.0383, 0.3224], ["Ga", 0.0309, 0.2294, 0.9665], ["O", 0.2928, 0.562, 0.3651], ["Ga", 0.7745, 0.8533, 0.7738], ["O", 0.4819, 0.4811, 0.3798], ["O", 0.9931, 0.3642, 0.8886], ["Ba", 0.3122, 0.7629, 0.0819], ["O", 0.7184, 0.5815, 0.1072], ["Ga", 0.7742, 0.5866, 0.8236], ["O", 0.1672, 0.7399, 0.9461], ["Ga", 0.8364, 0.6576, 0.0627], ["Ga", 0.6374, 0.0183, 0.2222], ["Ga", 0.4451, 0.0617, 0.0854], ["O", 0.013, 0.6865, 0.6115], ["Ga", 0.4459, 0.9107, 0.2688], ["O", 0.8832, 0.0167, 0.5077], ["Ba", 0.0777, 0.5533, 0.9926], ["O", 0.4054, 0.0899, 0.9467], ["O", 0.4712, 0.6462, 0.1852], ["Ba", 0.8076, 0.7851, 0.2885], ["O", 0.7961, 0.3727, 0.2033], ["O", 0.0934, 0.4877, 0.2407], ["Ga", 0.7658, 0.9173, 0.5608], ["O", 0.2257, 0.4454, 0.8606], ["O", 0.3589, 0.8174, 0.3417], ["O", 0.6455, 0.4638, 0.5746], ["O", 0.0935, 0.1182, 0.4212], ["O", 0.2023, 0.723, 0.4778], ["O", 0.0607, 0.884, 0.5306], ["Ba", 0.6968, 0.2424, 0.5866], ["O", 0.1851, 0.7986, 0.7029], ["O", 0.1371, 0.2072, 0.85], ["O", 0.3697, 0.9533, 0.1503], ["Ga", 0.5721, 0.2644, 0.1224], ["O", 0.6604, 0.5022, 0.854], ["Ba", 0.5452, 0.7163, 0.4025], ["Ga", 0.74, 0.2713, 0.294], ["Ga", 0.4371, 0.1338, 0.6741], ["Ga", 0.7028, 0.4874, 0.2147], ["O", 0.9774, 0.6818, 0.3753], ["O", 0.9331, 0.1264, 0.9645], ["Ba", 0.514, 0.4354, 0.7311], ["Ga", 0.38, 0.5262, 0.487], ["O", 0.8753, 0.5988, 0.9346], ["Ba", 0.4306, 0.2492, 0.3498], ["O", 0.0192, 0.8803, 0.818], ["Ba", 0.9077, 0.0767, 0.7639], ["O", 0.3345, 0.4397, 0.1723], ["O", 0.2282, 0.9784, 0.847], ["O", 0.6855, 0.0423, 0.484], ["Ba", 0.186, 0.2701, 0.543], ["Ga", 0.2314, 0.4512, 0.2799], ["O", 0.2946, 0.1702, 0.6927], ["Ba", 0.8185, 0.6174, 0.5577], ["O", 0.1118, 0.2729, 0.0767], ["O", 0.7013, 0.5508, 0.3497], ["Ga", 0.0336, 0.0302, 0.5156], ["O", 0.8647, 0.5142, 0.7279], ["O", 0.5405, 0.2249, 0.723], ["O", 0.4385, 0.9948, 0.7317], ["O", 0.4379, 0.2002, 0.1449], ["Ga", 0.0583, 0.7409, 0.4812], ["O", 0.7223, 0.7152, 0.7682], ["O", 0.6835, 0.9386, 0.6854], ["O", 0.0873, 0.0703, 0.6546], ["Ga", 0.2615, 0.7067, 0.3448], ["Ga", 0.54, 0.0148, 0.4716], ["Ba", 0.7733, 0.381, 0.9737], ["O", 0.6412, 0.3137, 0.396], ["O", 0.8467, 0.2053, 0.3693], ["O", 0.9596, 0.654, 0.1432], ["Ga", 0.1609, 0.84, 0.8425], ["O", 0.2261, 0.3222, 0.347], ["O", 0.8366, 0.269, 0.732], ["Ga", 0.4568, 0.5078, 0.22]]}, "structure_after_r2scan": {"lattice_angstrom": [[12.603, -0.056, -0.06], [-0.056, 12.055, -0.02], [-0.06, -0.02, 12.706]], "sites_fractional": [["Ga", 0.8044, 0.0698, 0.3968], ["O", 0.0656, 0.3851, 0.6823], ["O", 0.7864, 0.9418, 0.8823], ["Ga", 0.0217, 0.819, 0.6731], ["Ba", 0.306, 0.2945, 0.0105], ["Ga", 0.1891, 0.0954, 0.7577], ["O", 0.4235, 0.644, 0.5689], ["Ga", 0.6217, 0.4576, 0.4315], ["Ba", 0.2888, 0.903, 0.5487], ["O", 0.5856, 0.86, 0.2469], ["Ba", 0.5243, 0.7979, 0.7002], ["O", 0.6149, 0.2643, 0.9928], ["Ga", 0.928, 0.3856, 0.744], ["Ba", 0.62, 0.0901, 0.8798], ["Ba", 0.2039, 0.5849, 0.6684], ["Ba", 0.5952, 0.7768, 0.0532], ["Ga", 0.1325, 0.3546, 0.8083], ["Ga", 0.049, 0.6284, 0.2525], ["Ba", 0.0408, 0.255, 0.2674], ["O", 0.7331, 0.7988, 0.4808], ["O", 0.5665, 0.4108, 0.1887], ["O", 0.8729, 0.8503, 0.6604], ["O", 0.7952, 0.8014, 0.0849], ["Ga", 0.3784, 0.9661, 0.8645], ["O", 0.3251, 0.4265, 0.5724], ["O", 0.6535, 0.1784, 0.2192], ["Ba", 0.937, 0.9191, 0.0059], ["O", 0.171, 0.7127, 0.2283], ["O", 0.4943, 0.8882, 0.5216], ["O", 0.5883, 0.0117, 0.0847], ["O", 0.7753, 0.9912, 0.2773], ["O", 0.4566, 0.1305, 0.5273], ["O", 0.4333, 0.8356, 0.9085], ["O", 0.5083, 0.0387, 0.3263], ["Ga", 0.0344, 0.231, 0.9642], ["O", 0.296, 0.5621, 0.3626], ["Ga", 0.7746, 0.8519, 0.7706], ["O", 0.4825, 0.4837, 0.381], ["O", 0.997, 0.367, 0.8849], ["Ba", 0.3112, 0.756, 0.0761], ["O", 0.7158, 0.5862, 0.1086], ["Ga", 0.7731, 0.5841, 0.8248], ["O", 0.1621, 0.7401, 0.9456], ["Ga", 0.8357, 0.6591, 0.0642], ["Ga", 0.6376, 0.0164, 0.2253], ["Ga", 0.4484, 0.0585, 0.0832], ["O", 0.0162, 0.6769, 0.6056], ["Ga", 0.4458, 0.909, 0.2677], ["O", 0.8814, 0.0205, 0.5131], ["Ba", 0.0744, 0.5507, 0.9935], ["O", 0.4079, 0.0886, 0.9477], ["O", 0.4687, 0.6511, 0.1839], ["Ba", 0.8027, 0.7775, 0.2898], ["O", 0.7914, 0.3749, 0.2022], ["O", 0.0942, 0.484, 0.2439], ["Ga", 0.7654, 0.9193, 0.5617], ["O", 0.2286, 0.449, 0.8605], ["O", 0.3594, 0.8215, 0.347], ["O", 0.6434, 0.4718, 0.5709], ["O", 0.0899, 0.1161, 0.4218], ["O", 0.2011, 0.7227, 0.4725], ["O", 0.0585, 0.8815, 0.5345], ["Ba", 0.6938, 0.2452, 0.5912], ["O", 0.1833, 0.7946, 0.7029], ["O", 0.1387, 0.2048, 0.8503], ["O", 0.3732, 0.9478, 0.1483], ["Ga", 0.5727, 0.2639, 0.1254], ["O", 0.664, 0.4915, 0.853], ["Ba", 0.5451, 0.72, 0.4083], ["Ga", 0.7414, 0.2724, 0.2958], ["Ga", 0.4363, 0.1359, 0.6731], ["Ga", 0.6978, 0.4905, 0.2144], ["O", 0.9788, 0.6833, 0.3701], ["O", 0.9315, 0.1307, 0.9621], ["Ba", 0.5144, 0.4423, 0.7273], ["Ga", 0.3795, 0.528, 0.485], ["O", 0.8704, 0.5999, 0.9372], ["Ba", 0.431, 0.2491, 0.348], ["O", 0.0188, 0.8779, 0.8115], ["Ba", 0.9098, 0.0772, 0.7626], ["O", 0.3332, 0.439, 0.1747], ["O", 0.2297, 0.9774, 0.8443], ["O", 0.6847, 0.0476, 0.4844], ["Ba", 0.1851, 0.2706, 0.5409], ["Ga", 0.2315, 0.4483, 0.2799], ["O", 0.2941, 0.1687, 0.6887], ["Ba", 0.8169, 0.6218, 0.5624], ["O", 0.1135, 0.2777, 0.0731], ["O", 0.6986, 0.5564, 0.3469], ["Ga", 0.0311, 0.0307, 0.5185], ["O", 0.8666, 0.5194, 0.7304], ["O", 0.5393, 0.2286, 0.7247], ["O", 0.439, 0.9946, 0.7345], ["O", 0.4391, 0.1994, 0.1445], ["Ga", 0.0588, 0.7365, 0.4789], ["O", 0.7155, 0.7124, 0.769], ["O", 0.6888, 0.9448, 0.6845], ["O", 0.0862, 0.0747, 0.6539], ["Ga", 0.2599, 0.7099, 0.3422], ["Ga", 0.54, 0.0186, 0.4722], ["Ba", 0.7773, 0.3763, 0.978], ["O", 0.6455, 0.3128, 0.398], ["O", 0.8507, 0.209, 0.3675], ["O", 0.9595, 0.648, 0.1411], ["Ga", 0.1582, 0.8373, 0.8392], ["O", 0.2272, 0.3157, 0.3461], ["O", 0.8403, 0.2693, 0.7268], ["Ga", 0.4541, 0.5104, 0.2237]]}, "run_times": ["r²SCAN and HSE06 on the channel's crystal in our DFT code (4 atoms): 11 s on 16 vCPUs (Intel Xeon).", "melt, quench and vibrations of the glass with PET-MAD, 6 runs (108 atoms): 1,372 to 1,955 s each on 4 vCPUs (AMD EPYC).", "r²SCAN relaxation of the glass in our DFT code, 6 runs (108 atoms): 368 to 705 s each on 16 vCPUs (Intel Xeon).", "levels of the glass in our DFT code, once with HSE06 and twice with dielectric-dependent PBE0, 6 runs (108 atoms): 578 to 1,204 s each on 16 vCPUs (Intel Xeon).", "melt and quench of the insulator on the channel with PET-MAD, 10 runs (292 atoms): 1,110 to 1,797 s each on 16 vCPUs (AMD EPYC, Intel Xeon).", "r²SCAN relaxation of the stack in our DFT code, 10 runs (382 atoms): 435 to 1,446 s each on 16 vCPUs (Intel Xeon)."]}